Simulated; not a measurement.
{"formula": "Mg2Au8Sb", "space_group": "C2/m", "property": "orbital make-up of the electronic states", "method": {"name": "r²SCAN, with Löwdin's projections of the states", "program": "our DFT code", "known_error": "In our tests on 61 crystals, our DFT code and VASP agreed within 0.05 eV on a centre and 1 point on a share nine times in ten, but another choice of orbitals often changes a share by 10 to 60% of itself, and typically moves a centre by 0.1 eV, or by 0.3 for an early metal's d and 0.7 for a metal's p."}, "notes": ["Our DFT code projects the states on free atoms' orbitals, made orthogonal by Löwdin's method, and our own script averages over energy, so counts and shares are approximate.", "A shell's centre is the mean energy of the middle 80% of its filled states, over all its element's atoms, and its marks are the means around their 10% and 90% points. Its count includes its share of the bonds, so a formally empty shell has one too.", "Energies are from the Fermi level, and states are counted down to −12 eV, or −17 for Sb 5s and Sb 5p. A shell may have gaps between its marks, so its centre is a mean and needn't be a level. Weight in a distant band can pull a mark far out, and the centre too.", "Densities of states are of both spins, and are converged to about 5%, except beside narrow peaks and in dips. Those at the Fermi level are averaged over about 0.1 eV, so beside a steep edge they take in its tail.", "These states are calculated without spin–orbit coupling, which would split Au 5d and Sb 5p."], "caution": "Some of these results are doubtful; see the notes after them.", "values": {"filled_shells": {"Au 5d": {"electrons_per_atom": 9.8, "centre_eV": -4.64, "lower_mark_eV": -6.3, "upper_mark_eV": -2.9}, "Sb 5s": {"electrons_per_atom": 1.9, "centre_eV": -9.32, "lower_mark_eV": -11.4, "upper_mark_eV": -2.2}, "Sb 5p": {"electrons_per_atom": 3.5, "centre_eV": -4.03, "lower_mark_eV": -7.3, "upper_mark_eV": -0.6}}, "states_at_the_fermi_level_per_eV_per_atom": 0.3, "mean_states_per_eV_per_atom_in_ranges_from_the_fermi_level": {"−1.5 to 0 eV": 0.3, "−0.3 to 0 eV": 0.28, "0 to 0.3 eV": 0.28, "0 to 1.5 eV": 0.27}, "shares_at_the_fermi_level_percent": {"Sb 5p": 20, "Au 5d": 18, "Sb 5s": 1, "the rest": 60}, "states_at_the_fermi_level_per_eV_per_atom_of_its_element": {"Au 5d": 0.074, "Sb 5s": 0.049, "Sb 5p": 0.66}}, "structure": {"cell": {"a": 15.108, "b": 4.078, "c": 6.677, "beta": 103.51}, "sites": [["Mg", "4i", 0.2792, 0, 0.3432], ["Au", "4i", 0.1014, 0, 0.4669], ["Au", "4i", 0.1806, 0, 0.9162], ["Au", "4i", 0.3476, 0, 0.7805], ["Au", "4i", 0.4571, 0, 0.2812], ["Sb", "2a", 0, 0, 0]], "relaxed_in": "r²SCAN", "starting_structure": "a calculated one from the Alexandria database"}, "ground_state": {"method": "r²SCAN", "program": "our DFT code", "energy_above_hull_meV_per_atom": 76, "magnetic_order": "none"}, "notes_on_the_results": {"notes": ["Within 1.5 eV of the Fermi level the density of states, per eV and atom and averaged over about 0.1 eV, is highest (0.38) at the lower end of that range. Within 1.5 eV of the Fermi level it is lowest (0.24) at +0.45 eV.", "The rest of the states lies in shells that aren't named, such as most elements' outer s, or in no orbital, as between the atoms. At the Fermi level it is so large that the named shells are a poor description. Most metals' empty p shells aren't projected on, so their neighbours' counts and shares take in part of that weight."]}, "run_times": {"this_property": ["Our DFT code, r²SCAN single point with density of states (11 atoms, 486 k-points, 2,890-point k-mesh for the density of states): 78 s on 16 vCPUs (AMD EPYC)."]}}